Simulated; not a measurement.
{"formula": "La3Te4Br", "space_group": "Pnma", "property": "orbital make-up of the electronic states", "method": {"name": "r²SCAN+rVV10, with Löwdin's projections of the states", "program": "our DFT code", "known_error": "In our tests on 61 crystals, our DFT code and VASP agreed within 0.05 eV on a centre and 1 point on a share nine times in ten, but another choice of orbitals often changes a share by 10 to 60% of itself, and typically moves a centre by 0.1 eV, or by 0.3 for an early metal's d and 0.7 for a metal's p."}, "notes": ["Our DFT code projects the states on free atoms' orbitals, made orthogonal by Löwdin's method, and our own script averages over energy, so counts and shares are approximate.", "A shell's centre is the mean energy of the middle 80% of its filled states, over all its element's atoms, and its marks are the means around their 10% and 90% points. Its count includes its share of the bonds, so a formally empty shell has one too.", "Energies are from the valence-band top, and states are counted down to −12 eV, or −17 for La 5d, Te 5s, Te 5p and Br 4p. A shell may have gaps between its marks, so its centre is a mean and needn't be a level. Weight in a distant band can pull a mark far out, and the centre too.", "The shares of the highest filled and the lowest empty state are means over any states that are degenerate with them. Those within 0.3 eV can differ, since a flatter band nearby can outweigh that state.", "The rest of the states lies in shells that aren't named, such as most elements' outer s, or in no orbital, as between the atoms. Most metals' empty p shells aren't projected on, so their neighbours' counts and shares take in part of that weight.", "The d shell of La is wide enough to take in part of the neighbours' states, so its weight in the filled states can be too high.", "The f shell of La is empty in the free atom, so its count is mixed in from other states, and its weight in the filled states depends much on the projection.", "r²SCAN puts the empty f levels of La too low, so their share of the lowest empty states can be too high.", "These states are calculated without spin–orbit coupling, which would split Br 4p and Te 5p, and could mix or swap the make-up of the band edges.", "The remaining notes are on the crystal's structure and ground state.", "The ground state's band edges weren't searched for again with spin–orbit coupling, so its gap with that may be too wide. The ground state's two gaps alone don't show whether spin–orbit coupling has inverted the bands.", "With spin–orbit coupling a gap in r²SCAN+rVV10 is usually too narrow, unless the bands are inverted, so it needn't be nearer the real one than the gap without."], "caution": "The crystal's structure or ground state is in some doubt; see the notes after the results.", "structure": {"cell": {"a": 16.434, "b": 4.393, "c": 14.335}, "sites": [["La", "4c", 0.1194, 0.25, 0.2506], ["La", "4c", 0.1323, 0.25, 0.5745], ["La", "4c", 0.3742, 0.25, 0.4104], ["Te", "4c", 0.2172, 0.25, 0.0485], ["Te", "4c", 0.2322, 0.25, 0.7777], ["Te", "4c", 0.4275, 0.25, 0.919], ["Te", "4c", 0.476, 0.25, 0.6131], ["Br", "4c", 0.4323, 0.25, 0.203]], "relaxed_in": "r²SCAN+rVV10", "starting_structure": "a calculated one from the Materials Project"}, "values": {"filled_shells": {"La 5d": {"electrons_per_atom": 1.8, "centre_eV": null, "lower_mark_eV": null, "upper_mark_eV": -1.1}, "La 4f": {"electrons_per_atom": 0.2, "centre_eV": -1.66, "lower_mark_eV": -4.4, "upper_mark_eV": -0.6}, "Te 5s": {"electrons_per_atom": 1.7, "centre_eV": -10.48, "lower_mark_eV": -10.9, "upper_mark_eV": -10.0}, "Te 5p": {"electrons_per_atom": 4.5, "centre_eV": -2.06, "lower_mark_eV": -3.5, "upper_mark_eV": -0.8}, "Br 4p": {"electrons_per_atom": 5.2, "centre_eV": -4.48, "lower_mark_eV": -4.9, "upper_mark_eV": -2.3}}, "shares_within_0.3_eV_of_the_valence_band_top_percent": {"Te 5p": 78, "La 5d": 10, "Br 4p": 5, "La 4f": 4, "the rest": 4}, "shares_within_0.3_eV_of_the_conduction_band_bottom_percent": {"La 5d": 85, "Te 5p": 5, "La 4f": 4, "Te 5s": 1, "the rest": 5}, "shares_of_the_highest_filled_state_percent": {"Te 5p": 78, "La 5d": 9, "Br 4p": 7, "La 4f": 3, "the rest": 4}, "shares_of_the_lowest_empty_state_percent": {"La 5d": 89, "Te 5p": 3, "La 4f": 2, "Te 5s": 1, "the rest": 5}}, "ground_state": {"method": "r²SCAN+rVV10", "program": "our DFT code", "energy_above_hull_meV_per_atom": 0, "magnetic_order": "none"}, "notes_on_the_results": {"notes": ["Part of La 5d lies far down, among the s bands, which pull its lower mark down to −9.0 eV, and can pull its centre too, which comes out at −2.99 eV, so neither is given as a value.", "The remaining notes are on the crystal's structure and ground state.", "In r²SCAN+rVV10, a gap as narrow as this crystal's is often half the real one, or less."]}, "run_times": {"this_property": ["Our DFT code, r²SCAN+rVV10 single point with density of states (32 atoms, 63 k-points, 208-point k-mesh for the density of states): 4.3 min on 16 vCPUs (AMD EPYC)."]}}